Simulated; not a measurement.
{"fragment": "AlH2(acac)", "formula": "AlC5H9O2", "abbreviations": {"acac": "acetylacetonate, C5H7O2"}, "face": "Mo(110)", "about": "Part of a network of reactions for the thermal atomic layer deposition of Mo on itself. The slab was cut from the crystal at rev-vdW-DF2's lattice (a = 3.149 Å), and is 6.7 Å thick, with its lowest 50% of atoms held. In rev-vdW-DF2's tests of this slab with Cl, CO and an adatom, a finer k-mesh than the energies' moved an energy of adsorption by up to 0.03 eV (1.5%), a wider cell (where the site was the same) by 0.02 eV (0.8%), and more held layers by 0.02 eV (0.9%), where the percentages are of those energies' mean size. ", "method": "Plane-wave PAW DFT. rev-vdW-DF2 made the structures and vibrations, from starts that learned potentials proposed, and r²SCAN+rVV10, optB88-vdW and RPBE are single points on those structures. optB88-vdW is close kin to rev-vdW-DF2, so their agreement shows little, and RPBE has no dispersion, so it binds large fragments too weakly. A star marks what is adsorbed. Each fragment is alone in its cell on a clean face, where a film that grows is crowded and rough. Energies are electronic, with no zero-point energy unless they say so. The slab is Mo64, with its lowest 32 atoms held, in a cell of 1.12 nm² by 25 Å, with a dipole correction. Its k-mesh is 2×2 shifted for structures and 3×3 for energies, which are extrapolated from a Gaussian smearing of 0.2 eV. Each energy had a search for lower electronic states. rev-vdW-DF2's also tested for a magnet, and the other methods have spin only where it found one. Free molecules and solids were relaxed in rev-vdW-DF2 too, in cells and meshes of their own, and each method has one cutoff for them and the slab. Atoms count as bonded within 1.22 times the sum of their covalent radii plus 0.1 Å, and hollows of different stacking aren't told apart. Wavenumbers are with the slab held still, so by the reduced mass the stretch of a bond to one of its atoms is too low, by up to about half where that atom is much the lighter.", "search": "The learned potential PET-MAD relaxed 112 starts, which were made by docking it at random sites. It then tried 96 changes to the lowest. Another learned potential relaxed 144 more starts. DFT relaxed 6 of the proposed structures. Its state came from none of those searches' starts, but from a second search or a saddle's descent.", "known_errors": ["Against 9 binding energies of H, O and small molecules on Ru, Rh and Ir, derived from measurements, the mean absolute error was 0.33 eV (29% of the mean size) in rev-vdW-DF2, 0.49 (43%) in r²SCAN+rVV10, 0.33 (29%) in optB88-vdW and 0.29 (25%) in RPBE. In rev-vdW-DF2, all of them were too strong. RPBE's error is mostly that of NH₃ and two alkanes, which it binds too weakly or not at all. In rev-vdW-DF2, 7 differences between them of over 0.2 eV (0.61 on average) were 25% off, and 100% had the right sign. So rev-vdW-DF2 missed our pass mark (0.2 eV and 25%, with differences under 50% off and 85% right in sign). Trends between faces are barely tested. No measured case had a halogen, a precursor or a large ligand, or was on Mo or a compound.", "In all 26 whole reactions that were checked against tabulated enthalpies (of metal halides, carbonyls and RuO₄), all four methods put the way from the gaseous precursor to the film too far uphill, by a mean 1.6 to 1.9 eV a molecule (47% to 57% of the mean size). Their spread doesn't show this error, and how it's shared among the steps is unknown.", "A random 75 early fragments were searched again, about three times as hard and from another seed. In rev-vdW-DF2 that found a state over 0.1 eV lower (3% of a mean formation energy) in 6 of them, by at most 0.8 eV. The larger ones among them had had about 50 to 65 starts on PET-MAD, where later ones have 112."], "first_starts_that_became_something_else_on_PET-MAD": {"AlH(acac)* + H*": 59, "Al(acac)* + 2 H*": 16, "AlH2(CH3C(O)CC(CH3)O)* + H*": 4, "AlH(CH3C(O)CC(CH3)O)* + 2 H*": 3, "others": 2}, "adsorption_energy_eV": {"reaction": "AlH2(acac)(g) → AlH2(acac)*", "rev-vdW-DF2": -3.52, "r²SCAN+rVV10": -3.93, "optB88-vdW": -3.39, "RPBE": -1.44, "range": "2.49 eV, 81% of their mean size (0.54 eV without RPBE)", "signs": "agree"}, "formation_energy_eV": {"reaction": "Al(solid) + 5 CH4(g) + 2 H2O(g) → AlH2(acac)* + 7.5 H2(g)", "rev-vdW-DF2": 0.71, "r²SCAN+rVV10": 0.99, "optB88-vdW": 0.5, "RPBE": 3.74, "range": "3.24 eV, 218% of their mean size (0.49 eV without RPBE)", "signs": "agree"}, "desorption": {"about": "Whole, by detailed balance with an ideal gas, assuming that every collision sticks with no barrier, on 15 sites a nm². It may react sooner. The adsorbate's atoms vibrate harmonically on a rigid slab, with imaginary modes and those under 50 cm⁻¹ raised to that, which understates the entropy of what is loosely bound.", "°C": [200, 300, 400], "rev-vdW-DF2_zero_point_change_on_adsorbing_eV": -0.08, "free_energy_of_adsorption_at_10_Pa_eV": {"rev-vdW-DF2": [-2.06, -1.74, -1.43], "r²SCAN+rVV10": [-2.47, -2.15, -1.84], "optB88-vdW": [-1.93, -1.61, -1.3], "RPBE": [0.02, 0.34, 0.65]}, "log10_rate_constant_per_s": {"rev-vdW-DF2": [-18.1, -11.5, -6.9], "r²SCAN+rVV10": [-22.4, -15.1, -10.0], "optB88-vdW": [-16.7, -10.3, -5.9], "RPBE": [4.1, 6.8, 8.6], "range": [26.5, 21.9, 18.6], "range_without_RPBE": [5.7, 4.8, 4.1]}}, "in_rev-vdW-DF2": {"bonded": "Al to 3 Mo; C to 1 Mo (×2); O to 2 Mo (×2); C to 2 Mo; H to 1 Mo", "bonds_to_the_slab_Å": {"Al1–Mo(s)": [2.67, 2.83, 2.85], "C6–Mo(s)": [2.24], "O7–Mo(s)": [2.19, 2.27], "C8–Mo(s)": [2.44, 2.54], "C10–Mo(s)": [2.22], "O15–Mo(s)": [2.11, 2.18], "H17–Mo(s)": [1.84]}, "own_bonds_Å": {"C2–C6": 1.51, "Al1–O7": 1.92, "C6–O7": 1.45, "C6–C8": 1.48, "C8–C10": 1.46, "C10–C11": 1.51, "C10–O15": 1.41, "Al1–H16": 1.59, "Al1–H17": 1.81}, "bader_charge_e": -1.53, "bader_charges_e": {"Al1": 1.68, "C2": 0.03, "C6": 0.2, "O7": -1.26, "C8": -0.23, "C10": 0.3, "C11": 0.04, "O15": -1.08}, "work_function_eV": {"clean": 4.84, "with_it": 4.34}, "d_band_centre_of_the_bonded_atoms_when_clean_eV": -0.21, "largest_move_of_a_slab_atom_Å": 0.17, "wavenumbers_cm-1": "101 119 137 142 149 193 214 223 245 257 267 274 334 354 381 403 419 462 465 486 532 571 632 755 773 848 897 973 984 997 1014 1036 1105 1162 1205 1346 1348 1353 1403 1416 1425 1427 1445 1865 2892 2904 2943 2970 3015 3022 3039", "poses_and_their_eV_above_it_on_the_structures_mesh": [["Al to 3 Mo; C to 1 Mo (×2); O to 2 Mo (×2); C to 2 Mo; H to 1 Mo", 0.0], ["Al to 4 Mo; C to 1 Mo (×2); O to 1 Mo (×2); C to 2 Mo; H to 1 Mo (×2)", 0.17]], "structure_Å": "Al1 0.00 0.00 2.24; C2 3.04 1.62 3.24; H3 2.29 2.40 3.02; H4 4.00 2.12 3.40; H5 2.75 1.10 4.17; C6 3.15 0.65 2.09; O7 1.86 0.05 1.78; C8 4.25 -0.33 2.15; H9 5.10 0.05 2.73; C10 4.24 -1.79 2.10; C11 4.97 -2.57 3.16; H12 5.13 -3.61 2.84; H13 5.95 -2.12 3.37; H14 4.38 -2.59 4.09; O15 3.06 -2.42 1.66; H16 -0.19 0.22 3.80; H17 -0.09 -1.76 1.79; Mo(s) -0.55 -1.42 0.04; Mo(s) -1.37 1.20 0.05; Mo(s) 1.27 1.21 0.02; Mo(s) 4.05 1.19 0.12; Mo(s) 2.16 -1.38 0.05; Mo(s) 5.10 -1.34 0.09; Mo(s) 3.19 -3.92 0.08"}, "doubts": ["Some of these results are doubtful; see the notes after them."], "notes_on_the_results": {"doubts": ["In DFT 4 of its 6 starts didn't stay whole, and the lowest of those became Al(acac)* + 2 H*, so this minimum may be a high and short-lived one, whose energy is no guide to how strongly the face binds it."]}, "run_times": ["a search for a fragment's poses with the learned potential PET-MAD (81 atoms): 618 s on 16 vCPUs (AMD EPYC).", "relaxations with a learned potential, and not DFT (81 atoms): 43 s on one shared H100.", "rev-vdW-DF2 relaxation of a slab, 7 runs (64 to 81 atoms): 29 to 684 s each on 16 vCPUs (AMD EPYC, Intel Xeon).", "rev-vdW-DF2 single point on a slab, with a search for lower electronic states, 3 runs (64 to 81 atoms): 20 to 281 s each on 16 vCPUs (AMD EPYC).", "r²SCAN+rVV10 single point on a slab, with a search for lower electronic states, 2 runs (64 to 81 atoms): 166 to 391 s each on 16 vCPUs (AMD EPYC).", "optB88-vdW single point on a slab, with a search for lower electronic states, 2 runs (64 to 81 atoms): 41 to 68 s each on 16 vCPUs (AMD EPYC).", "RPBE single point on a slab, with a search for lower electronic states, 2 runs (64 to 81 atoms): 45 to 68 s each on 16 vCPUs (AMD EPYC, Intel Xeon).", "rev-vdW-DF2 force constants of an adsorbate by finite differences in the DFT code, 3 runs (81 atoms): 1,173 to 2,280 s each on 16 vCPUs (Intel Xeon)."]}